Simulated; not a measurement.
{"material": "amorphous SiO₂/largely crystalline HfO₂ with an oxide layer of 75% Sr and 25% Nd", "family": "dipole layers between amorphous silica and largely crystalline hafnia", "design": {"dopant": "Nd", "codopant": "Sr", "share": 75}, "added_cations_1e14_per_cm2": {"Nd": 1.81, "Sr": 5.44}, "method": "Learned potentials made this structure. NEP89 quenched the two films, and PET-MAD relaxed them, and then, with every mass set to 25 u, melted the middle of the stack at 5000 K, held it at 3200 K for 4.5 ps, cooled it to 1400 K in 9 ps and then to 100 K, and relaxed it. r²SCAN in our DFT code at 500 eV (PAW, Γ point, dipole correction) then relaxed it for up to 12 steps, towards 0.12 eV/Å. Atoms tagged 0 stayed where the potentials put them, and those tagged 2 moved as one body. The undoped stacks' and crystalline oxides' values were calculated beforehand in our DFT code, with the same PAW files. A threshold shift is the vacuum step of a blank, which is the same stack with a layer of HfO₂, less this stack's. The learned potential is poor for open 4f shells, so it melted La in place of Nd, and only the DFT relaxation tells the two apart. There Nd is trivalent, with its 4f electrons held in the core, so their levels are left out of the gap.", "check_against_measurements": "This method missed its check: for six elements, differences between mean shifts were 0.32 V off, where 0.25 was allowed and predicting no change gives 0.44. That supports a large change's direction, and not its size. The other quantities are unchecked. No measured shift was compared for Nd. Measured with Sr alone, in other stacks: the most negative of five caps of unknown dose (Kirsch et al., Applied Physics Letters, 2008), whose shifts were 0.25 to 0.6 V in size (Sivasubramani et al., VLSI Symposium 2007).", "limits": "There is no silicon channel, gate metal or fixed charge, and the layer was put at the interface by hand. The potentials have no explicit long-range electrostatics. PET-MAD's energies favour large dipoles more than r²SCAN's do, so it probably exaggerates differences between layers. The slab's free faces can set its gap. The melt's height is fixed by an assumed volume for each oxide, which the added thickness mostly repeats.", "note": "This is one small glass. Its step scatters from glass to glass by 0.6 to 1.2 V, depending on the layer, so only the mean of many is a prediction. A state's shares are as our DFT code divides it among the atoms, and another division would give other shares.", "caution": "Some of these results are doubtful; see the notes after them.", "zero_of_the_shifts": "The blank only adds HfO₂ to HfO₂, which should shift nothing, yet its vacuum step lies 0.26 ± 0.05 V from that of the stack with no layer, for an unknown cause. So the zero of these shifts is unsure by about that much, and those from the blank were mostly more negative than the measured ones.", "threshold_shift_of_all_cells_V": {"mean": -0.955, "standard_error": 0.083, "cells": 128, "mean_from_the_stack_with_no_layer": -0.69}, "r2SCAN": {"vacuum_step_hafnia_less_silica_eV": 0.696, "slab_gap_eV": 2.777, "highest_filled_state_shares": {"O": 0.95, "Si": 0.0, "Hf": 0.04, "Sr": 0.0, "Nd": 0.0}, "lowest_empty_state_shares": {"O": 0.44, "Si": 0.05, "Hf": 0.0, "Sr": 0.03, "Nd": 0.47}, "threshold_shift_V": -2.602, "largest_force_left_eV_per_angstrom": 2.094, "dopants": {"Nd": {"effective_coordination_number": 3.69, "oxygen_bond_angstrom": 2.286, "share_of_its_oxygens_on_Si": 0.62, "share_of_its_oxygens_on_Hf": 0.25}, "Sr": {"effective_coordination_number": 4.81, "oxygen_bond_angstrom": 2.515, "share_of_its_oxygens_on_Si": 0.52, "share_of_its_oxygens_on_Hf": 0.52}}, "Si_O_Si_bridges": 42, "oxygens_on_one_Si": 12, "O_O_bonds": 0}, "structure_from_the_learned_potentials": {"cell_angstrom": [10.5, 10.5, 29.0], "elements": "O O O O O Si O Si O O O O Si O Si O Si O Si O O O O Si O Si Si Si O Si O O O Si O Si Si O Si Si O O Si O O Si O Si O O O O O O O Si Si O O O O Si O O O O O O Si O O Si O Hf O O O O Hf Hf O O Hf O O Hf O O Hf O Hf O O O O O Hf O Hf O O O O O O O Hf O O O Hf Hf Hf O O Hf O Hf Hf O O O Hf Hf Hf O O O O O O Hf Hf Hf O O Hf O O O O O O Hf Sr Nd O O O Sr O O Sr O Sr O Nd Sr Sr O O", "tags": "00010111010101100110000000010110111000000010110111001100010111111011110112222121121122112121222212112222122121122112121222111122211211121111121211111111111111111", "positions_angstrom": [[1.98, 3.914, 7.801], [7.871, 2.614, 7.919], [5.545, 5.747, 6.423], [5.02, 8.488, 10.487], [4.013, 0.08, 5.843], [1.3, 1.438, 11.85], [3.876, 5.547, 10.155], [0.748, 4.564, 11.648], [9.98, 6.447, 5.041], [7.606, 3.527, 12.487], [4.756, 4.007, 8.19], [4.96, 0.633, 10.407], [0.583, 4.335, 8.53], [7.078, 9.858, 9.707], [3.624, 8.736, 11.367], [0.914, 9.46, 8.78], [7.845, 2.907, 6.304], [0.584, 2.941, 12.028], [1.961, 0.062, 9.359], [8.814, 4.104, 5.782], [8.344, 1.584, 5.468], [6.611, 7.559, 8.1], [1.002, 4.284, 5.387], [5.262, 9.753, 6.459], [1.362, 9.98, 6.266], [8.335, 0.04, 5.991], [10.143, 5.045, 5.881], [7.005, 2.044, 13.0], [5.351, 8.254, 5.835], [7.737, 7.137, 15.892], [0.674, 0.324, 12.762], [2.798, 0.661, 8.094], [2.286, 4.834, 12.144], [8.14, 0.028, 10.824], [2.933, 1.537, 12.272], [9.176, 7.733, 5.679], [5.084, 4.227, 6.621], [10.095, 8.07, 6.976], [2.203, 3.553, 6.213], [0.196, 9.522, 7.332], [6.27, 3.27, 6.053], [4.989, 9.603, 8.046], [4.331, 1.735, 11.43], [9.394, 0.018, 7.246], [8.833, 1.249, 10.02], [4.652, 4.196, 9.764], [2.123, 1.965, 5.908], [3.434, 5.903, 11.687], [7.439, 0.736, 12.089], [6.098, 4.193, 10.432], [6.756, 10.362, 6.33], [8.835, 9.25, 5.062], [8.05, 8.257, 14.765], [8.965, 9.181, 11.146], [10.26, 2.956, 8.703], [2.582, 0.539, 6.495], [6.294, 7.138, 6.552], [2.792, 9.676, 10.374], [7.734, 7.048, 5.872], [7.639, 6.126, 11.348], [8.557, 3.964, 10.139], [7.462, 4.533, 11.205], [3.457, 2.18, 18.053], [2.74, 7.376, 11.557], [1.295, 1.23, 10.225], [10.331, 5.324, 7.484], [3.899, 2.95, 10.454], [0.739, 4.95, 10.028], [8.805, 2.644, 9.231], [5.371, 2.151, 12.633], [3.7, 4.014, 5.804], [5.447, 9.793, 9.588], [3.453, 1.675, 15.55], [1.77, 7.391, 22.431], [5.268, 0.708, 23.959], [0.02, 1.021, 22.133], [5.267, 3.515, 23.897], [6.63, 2.168, 18.272], [8.771, 2.141, 22.426], [5.038, 1.855, 16.826], [8.531, 10.227, 19.143], [1.768, 0.708, 23.954], [3.582, 3.071, 19.85], [5.724, 0.031, 16.601], [5.271, 8.768, 23.905], [5.271, 7.392, 22.436], [5.06, 4.585, 19.42], [10.317, 8.45, 18.049], [3.521, 10.057, 23.53], [2.19, 7.517, 20.23], [0.022, 10.059, 23.529], [1.483, 3.804, 15.393], [3.519, 1.022, 22.139], [8.77, 5.956, 23.956], [5.265, 5.954, 23.959], [7.024, 8.8, 21.954], [1.695, 2.358, 16.662], [0.02, 6.274, 22.137], [6.863, 0.668, 19.67], [4.241, 8.364, 15.484], [1.768, 5.955, 23.952], [3.519, 6.275, 22.136], [1.766, 3.515, 23.892], [7.019, 6.276, 22.144], [0.414, 2.891, 18.093], [3.513, 3.545, 21.942], [0.017, 4.804, 23.521], [1.445, 10.17, 19.881], [0.019, 8.795, 21.951], [5.401, 2.198, 20.411], [0.427, 3.954, 19.707], [3.516, 4.805, 23.523], [5.268, 2.141, 22.43], [8.301, 2.138, 20.315], [9.082, 6.55, 16.538], [7.021, 10.058, 23.535], [3.166, 8.821, 18.03], [1.768, 2.14, 22.423], [4.989, 8.795, 17.182], [1.773, 8.766, 23.9], [8.768, 3.517, 23.895], [0.015, 3.546, 21.938], [3.733, 6.271, 19.603], [5.767, 5.404, 17.047], [10.141, 9.264, 19.826], [5.149, 10.124, 19.368], [7.018, 3.549, 21.944], [7.02, 1.026, 22.145], [8.771, 8.767, 23.908], [4.145, 6.427, 17.622], [5.033, 7.489, 20.328], [7.018, 4.806, 23.528], [7.118, 3.698, 19.759], [3.216, 9.368, 19.93], [9.005, 7.555, 20.251], [8.774, 0.709, 23.956], [9.052, 6.33, 18.651], [1.767, 2.387, 20.384], [7.338, 5.088, 18.178], [8.952, 4.672, 19.937], [6.701, 5.998, 15.314], [3.528, 8.799, 21.949], [2.404, 4.711, 19.67], [8.771, 7.394, 22.436], [10.069, 7.967, 13.12], [8.174, 7.493, 9.618], [0.346, 5.662, 18.531], [0.535, 1.018, 15.862], [4.547, 5.787, 12.809], [1.55, 7.163, 16.908], [4.025, 9.344, 12.756], [6.772, 7.654, 17.167], [9.732, 3.383, 14.315], [7.567, 1.927, 14.464], [2.509, 10.137, 14.5], [0.58, 8.661, 15.174], [9.567, 9.839, 16.28], [5.683, 7.756, 13.661], [3.623, 3.737, 14.126], [10.248, 5.395, 12.557], [5.17, 3.774, 16.146]]}, "structure_after_r2SCAN": {"cell_angstrom": [10.5, 10.5, 29.0], "elements": "O O O O O Si O Si O O O O Si O Si O Si O Si O O O O Si O Si Si Si O Si O O O Si O Si Si O Si Si O O Si O O Si O Si O O O O O O O Si Si O O O O Si O O O O O O Si O O Si O Hf O O O O Hf Hf O O Hf O O Hf O O Hf O Hf O O O O O Hf O Hf O O O O O O O Hf O O O Hf Hf Hf O O Hf O Hf Hf O O O Hf Hf Hf O O O O O O Hf Hf Hf O O Hf O O O O O O Hf Sr Nd O O O Sr O O Sr O Sr O Nd Sr Sr O O", "tags": "00010111010101100110000000010110111000000010110111001100010111111011110112222121121122112121222212112222122121122112121222111122211211121111121211111111111111111", "positions_angstrom": [[1.98, 3.914, 7.801], [7.871, 2.614, 7.919], [5.545, 5.747, 6.423], [5.055, 8.465, 10.403], [4.013, 0.08, 5.843], [1.263, 1.41, 11.849], [3.876, 5.592, 10.094], [0.788, 4.546, 11.657], [9.98, 6.447, 5.041], [7.589, 3.501, 12.524], [4.756, 4.007, 8.19], [4.921, 0.674, 10.317], [0.583, 4.335, 8.53], [7.06, 9.929, 9.757], [3.685, 8.725, 11.318], [0.914, 9.46, 8.78], [7.845, 2.907, 6.304], [0.625, 2.936, 11.979], [1.962, 0.059, 9.36], [8.814, 4.104, 5.782], [8.344, 1.584, 5.468], [6.611, 7.559, 8.1], [1.002, 4.284, 5.387], [5.262, 9.753, 6.459], [1.362, 9.98, 6.266], [8.335, 0.04, 5.991], [10.143, 5.045, 5.881], [6.837, 2.104, 12.993], [5.351, 8.254, 5.835], [8.264, 7.193, 15.586], [0.649, 0.236, 12.693], [2.798, 0.661, 8.094], [2.339, 4.864, 12.099], [8.107, 0.105, 10.897], [2.902, 1.462, 12.2], [9.176, 7.733, 5.679], [5.084, 4.227, 6.621], [10.095, 8.07, 6.976], [2.203, 3.553, 6.213], [0.196, 9.522, 7.332], [6.27, 3.27, 6.053], [4.989, 9.603, 8.046], [4.229, 1.755, 11.317], [9.394, 0.018, 7.246], [8.776, 1.325, 10.087], [4.61, 4.204, 9.754], [2.123, 1.965, 5.908], [3.441, 5.964, 11.626], [7.434, 0.772, 12.217], [6.033, 4.14, 10.484], [6.756, 10.362, 6.33], [8.835, 9.25, 5.062], [8.588, 8.386, 14.545], [8.915, 9.239, 11.173], [10.26, 2.956, 8.703], [2.582, 0.539, 6.495], [6.294, 7.138, 6.552], [2.83, 9.674, 10.344], [7.734, 7.048, 5.872], [7.539, 6.1, 11.416], [8.499, 4.013, 10.124], [7.406, 4.505, 11.236], [4.059, 2.268, 17.655], [2.707, 7.424, 11.497], [1.254, 1.201, 10.208], [10.331, 5.324, 7.484], [3.77, 2.97, 10.36], [0.739, 4.947, 10.026], [8.796, 2.687, 9.241], [5.3, 2.24, 12.431], [3.7, 4.014, 5.804], [5.439, 9.821, 9.569], [3.973, 1.77, 15.199], [2.359, 7.496, 22.053], [5.857, 0.813, 23.581], [0.609, 1.126, 21.754], [5.856, 3.62, 23.519], [7.177, 2.333, 17.806], [9.36, 2.246, 22.048], [5.729, 1.982, 16.187], [9.076, 10.308, 18.654], [2.357, 0.813, 23.576], [4.183, 3.122, 19.413], [6.38, 0.088, 16.523], [5.861, 8.873, 23.527], [5.86, 7.497, 22.057], [5.686, 4.681, 19.033], [10.784, 8.368, 17.774], [4.11, 10.162, 23.152], [2.8, 7.634, 19.789], [0.611, 10.164, 23.15], [1.795, 3.805, 15.259], [4.109, 1.127, 21.761], [9.36, 6.06, 23.578], [5.854, 6.059, 23.58], [7.613, 8.905, 21.576], [2.223, 2.363, 16.511], [0.609, 6.379, 21.758], [7.366, 0.796, 19.126], [4.94, 8.428, 15.292], [2.358, 6.06, 23.574], [4.109, 6.38, 21.758], [2.355, 3.62, 23.513], [7.608, 6.381, 21.765], [0.822, 2.917, 17.817], [4.102, 3.65, 21.563], [0.606, 4.909, 23.143], [1.897, 10.262, 19.494], [0.609, 8.9, 21.572], [6.01, 2.294, 20.011], [1.001, 4.035, 19.368], [4.105, 4.91, 23.144], [5.858, 2.245, 22.052], [8.85, 2.197, 19.894], [9.631, 6.46, 16.069], [7.61, 10.163, 23.156], [3.673, 9.172, 17.601], [2.358, 2.245, 22.045], [5.586, 8.872, 17.037], [2.362, 8.871, 23.522], [9.358, 3.621, 23.517], [0.604, 3.651, 21.56], [4.344, 6.314, 19.434], [6.265, 5.54, 16.853], [10.626, 9.353, 19.489], [5.673, 10.181, 19.122], [7.607, 3.654, 21.566], [7.609, 1.131, 21.767], [9.361, 8.872, 23.53], [4.733, 6.692, 17.47], [5.718, 7.529, 19.978], [7.607, 4.91, 23.149], [7.722, 3.786, 19.392], [3.696, 9.525, 19.552], [9.536, 7.632, 19.905], [9.364, 0.814, 23.578], [9.597, 6.406, 18.302], [2.38, 2.47, 20.001], [7.982, 5.069, 17.727], [9.515, 4.807, 19.629], [7.249, 6.052, 14.99], [4.118, 8.903, 21.571], [2.982, 4.768, 19.206], [9.36, 7.499, 22.058], [10.616, 8.265, 12.89], [7.987, 7.583, 9.807], [0.87, 5.694, 18.127], [1.246, 0.816, 15.893], [4.606, 5.938, 12.691], [2.227, 7.251, 16.782], [4.207, 9.306, 12.661], [7.421, 7.65, 16.949], [9.886, 4.355, 14.779], [6.885, 2.019, 14.57], [3.013, 10.108, 14.575], [1.153, 8.561, 14.962], [10.146, 9.769, 16.071], [6.092, 7.748, 13.401], [3.853, 3.899, 14.022], [10.326, 5.433, 12.564], [5.441, 4.084, 15.922]]}, "notes_on_the_results": {"known_limit": "Where our DFT code holds a lanthanide's 4f shell in the core, it uses pslibrary's PAW files with an added f projector. That projector was set by agreement with VASP, so a repeat in VASP isn't wholly independent. "}, "run_times": ["melt and quench of 2 cells with the learned potential PET-MAD, 64 runs (161 atoms): 1,930 to 5,712 s each on 4 vCPUs (AMD EPYC, Intel Xeon).", "r²SCAN relaxation in our DFT code, 128 runs (161 atoms): 146 to 1,354 s each on 16 vCPUs (AMD EPYC, Intel Xeon).", "HSE06 single point in our DFT code, 4 runs (161 atoms): 535 to 1,103 s each on 16 vCPUs (AMD EPYC, Intel Xeon)."]}